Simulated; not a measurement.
{"material": "amorphous SiO₂/largely crystalline HfO₂ with an oxide layer of 75% La and 25% Li", "family": "dipole layers between amorphous silica and largely crystalline hafnia", "design": {"dopant": "La", "codopant": "Li", "share": 25}, "added_cations_1e14_per_cm2": {"La": 5.44, "Li": 1.81}, "method": "Learned potentials made this structure. NEP89 quenched the two films, and PET-MAD relaxed them, and then, with every mass set to 25 u, melted the middle of the stack at 5000 K, held it at 3200 K for 4.5 ps, cooled it to 1400 K in 9 ps and then to 100 K, and relaxed it. r²SCAN at 500 eV (PAW, Γ point, dipole correction) then relaxed it for up to 12 steps, towards 0.12 eV/Å. Atoms tagged 0 stayed where the potentials put them, and those tagged 2 moved as one body. The undoped stacks' and crystalline oxides' values were calculated beforehand in the DFT code, with the same PAW files. A threshold shift is the vacuum step of a blank, which is the same stack with a layer of HfO₂, less this stack's.", "check_against_measurements": "This method missed its check: for six elements, differences between mean shifts were 0.32 V off, where 0.25 was allowed and predicting no change gives 0.44. That supports a large change's direction, and not its size. The other quantities are unchecked. No measured shift was compared for Li.", "limits": "There is no silicon channel, gate metal or fixed charge, and the layer was put at the interface by hand. The potentials have no explicit long-range electrostatics. PET-MAD's energies favour large dipoles more than r²SCAN's do, so it probably exaggerates differences between layers. The slab's free faces can set its gap. The melt's height is fixed by an assumed volume for each oxide, which the added thickness mostly repeats.", "note": "This is one small glass. Its step scatters from glass to glass by 0.6 to 1.2 V, depending on the layer, so only the mean of many is a prediction. A state's shares are as the DFT code divides it among the atoms, and another division would give other shares.", "zero_of_the_shifts": "The blank only adds HfO₂ to HfO₂, which should shift nothing, yet its vacuum step lies 0.26 ± 0.05 V from that of the stack with no layer, for an unknown cause. So the zero of these shifts is unsure by about that much, and those from the blank were mostly more negative than the measured ones.", "threshold_shift_of_all_cells_V": {"mean": -0.738, "standard_error": 0.068, "cells": 127, "mean_from_the_stack_with_no_layer": -0.471}, "r2SCAN": {"vacuum_step_hafnia_less_silica_eV": -1.458, "slab_gap_eV": 4.236, "highest_filled_state_shares": {"O": 0.94, "Si": 0.01, "Hf": 0.01, "La": 0.02, "Li": 0.0}, "lowest_empty_state_shares": {"O": 0.38, "Si": 0.0, "Hf": 0.62, "La": 0.0, "Li": 0.0}, "threshold_shift_V": 0.092, "largest_force_left_eV_per_angstrom": 0.066, "dopants": {"La": {"effective_coordination_number": 5.79, "oxygen_bond_angstrom": 2.444, "share_of_its_oxygens_on_Si": 0.55, "share_of_its_oxygens_on_Hf": 0.55}, "Li": {"effective_coordination_number": 3.13, "oxygen_bond_angstrom": 1.891, "share_of_its_oxygens_on_Si": 0.43, "share_of_its_oxygens_on_Hf": 0.57}}, "Si_O_Si_bridges": 41, "oxygens_on_one_Si": 14, "O_O_bonds": 0}, "structure_from_the_learned_potentials": {"cell_angstrom": [10.5, 10.5, 29.0], "elements": "O O O O O Si Si O Si Si Si Si O O O O O O Si O O O Si O Si Si O Si Si O O O O O O Si O O O O Si O O O O Si Si Si O O O Si Si Si O O O O O O O Si O O O Si O O Si Si O O Hf O O O Hf Hf O O O O Hf O O Hf O O Hf O Hf O O O Hf O O O O O Hf Hf O O O O O O O Hf O O O O O O O Hf Hf Hf Hf O O O O O Hf O O Hf Hf O O Hf Hf O O Hf Hf O Hf Hf O O La Li O O Li La La La O O O O O La La O O O", "tags": "000111011101001011000011101100111010001100010100101011000010011110001111122112112121112111222211122221122222211211121122211122222212112112111221111111111111111111", "positions_angstrom": [[0.65, 7.372, 8.609], [7.923, 1.244, 8.837], [8.606, 9.774, 5.824], [4.434, 4.579, 10.435], [2.862, 9.46, 10.168], [8.116, 6.43, 9.888], [7.054, 9.508, 6.267], [9.19, 7.77, 15.359], [8.172, 2.854, 9.24], [8.516, 7.063, 14.088], [3.577, 5.791, 7.199], [3.428, 8.372, 11.173], [9.646, 9.429, 8.132], [1.666, 3.479, 5.272], [8.821, 7.872, 10.101], [0.365, 2.667, 7.37], [10.285, 3.942, 12.28], [3.129, 6.786, 10.986], [6.63, 6.561, 7.002], [2.725, 1.775, 6.894], [2.504, 6.864, 6.6], [7.392, 6.573, 8.447], [2.261, 5.524, 15.678], [7.273, 3.138, 16.792], [5.99, 4.602, 11.062], [6.426, 0.661, 8.575], [5.62, 0.434, 9.954], [10.36, 4.256, 10.715], [10.016, 9.482, 6.564], [9.395, 3.806, 5.5], [9.648, 2.966, 9.946], [9.382, 5.431, 10.116], [5.057, 8.662, 11.33], [0.58, 0.2, 6.381], [6.947, 3.485, 10.228], [1.262, 1.297, 7.384], [8.175, 3.65, 7.813], [7.003, 2.709, 5.573], [6.851, 6.032, 10.845], [1.463, 0.929, 11.571], [0.353, 3.848, 6.224], [1.536, 0.612, 8.812], [5.041, 6.431, 7.291], [1.753, 7.098, 15.492], [3.737, 4.37, 6.454], [7.871, 9.872, 13.417], [5.783, 1.675, 5.883], [3.136, 2.977, 5.888], [5.698, 4.702, 12.635], [4.432, 2.27, 5.156], [8.242, 9.188, 17.888], [7.929, 3.869, 6.226], [2.978, 5.302, 10.207], [1.535, 10.478, 10.309], [6.676, 9.743, 7.84], [6.801, 7.912, 6.097], [5.627, 1.62, 7.517], [6.175, 0.134, 5.441], [9.779, 6.785, 13.134], [0.434, 5.36, 6.84], [0.163, 8.031, 6.147], [10.123, 8.46, 9.33], [0.367, 9.324, 10.462], [9.519, 2.132, 14.926], [1.979, 5.398, 17.368], [0.928, 6.899, 7.053], [2.892, 5.455, 8.631], [7.207, 5.324, 6.116], [5.535, 10.287, 11.419], [3.598, 10.138, 13.436], [1.514, 4.621, 10.548], [7.345, 10.485, 14.876], [0.487, 2.264, 18.611], [1.588, 0.065, 21.832], [10.332, 8.171, 23.842], [6.396, 0.796, 17.159], [6.952, 7.839, 18.643], [3.336, 1.482, 22.315], [10.045, 9.076, 19.826], [1.978, 3.385, 19.447], [6.837, 0.112, 23.786], [2.452, 0.381, 14.302], [10.334, 6.73, 22.318], [6.972, 3.948, 19.633], [6.972, 9.184, 20.136], [8.641, 5.166, 19.669], [5.084, 7.845, 22.028], [1.579, 0.28, 18.515], [1.519, 9.426, 19.939], [3.501, 9.212, 20.116], [5.085, 9.318, 23.417], [8.596, 5.317, 21.832], [3.335, 0.113, 23.788], [8.582, 7.843, 22.03], [5.716, 9.66, 16.08], [3.719, 9.853, 16.539], [10.234, 1.307, 20.247], [6.831, 8.171, 23.844], [5.084, 2.596, 22.025], [6.836, 5.361, 23.787], [5.085, 4.068, 23.415], [6.187, 2.361, 18.492], [4.816, 9.438, 14.223], [10.338, 5.362, 23.792], [3.335, 5.363, 23.79], [3.336, 8.173, 23.842], [8.596, 0.065, 21.832], [1.587, 5.315, 21.833], [10.337, 0.111, 23.79], [1.535, 5.313, 19.41], [10.338, 6.269, 20.164], [8.585, 2.594, 22.03], [3.361, 6.04, 20.027], [10.046, 4.054, 18.811], [3.937, 5.684, 15.559], [1.584, 7.843, 22.031], [4.841, 3.87, 18.202], [2.019, 0.341, 16.486], [3.333, 6.733, 22.317], [6.832, 6.732, 22.318], [1.585, 9.318, 23.417], [5.39, 9.006, 18.116], [6.903, 1.239, 20.085], [7.443, 5.899, 14.4], [5.09, 0.069, 21.832], [10.337, 2.921, 23.839], [8.585, 9.317, 23.417], [6.833, 2.922, 23.841], [1.588, 2.594, 22.028], [1.587, 4.067, 23.417], [8.64, 10.454, 19.606], [3.337, 2.921, 23.841], [5.442, 6.414, 18.183], [5.223, 5.182, 19.716], [6.834, 1.484, 22.316], [8.25, 6.296, 18.02], [6.865, 6.467, 20.246], [8.588, 4.067, 23.416], [5.156, 10.195, 19.767], [9.19, 1.251, 17.925], [8.235, 1.475, 16.185], [10.336, 1.48, 22.315], [5.086, 5.318, 21.831], [4.454, 1.406, 19.055], [3.503, 7.57, 17.459], [3.274, 2.811, 18.234], [5.986, 7.706, 15.924], [1.622, 7.784, 18.746], [0.248, 5.257, 13.513], [5.411, 6.845, 13.537], [10.139, 7.877, 17.423], [6.3, 5.191, 16.352], [1.59, 2.227, 16.852], [6.93, 10.434, 12.199], [0.556, 9.667, 16.055], [1.574, 4.504, 14.65], [2.874, 8.771, 12.699], [0.722, 2.251, 13.515], [0.581, 8.636, 13.905], [7.514, 8.236, 13.388], [9.426, 10.134, 13.259], [4.315, 0.496, 12.248]]}, "structure_after_r2SCAN": {"cell_angstrom": [10.5, 10.5, 29.0], "elements": "O O O O O Si Si O Si Si Si Si O O O O O O Si O O O Si O Si Si O Si Si O O O O O O Si O O O O Si O O O O Si Si Si O O O Si Si Si O O O O O O O Si O O O Si O O Si Si O O Hf O O O Hf Hf O O O O Hf O O Hf O O Hf O Hf O O O Hf O O O O O Hf Hf O O O O O O O Hf O O O O O O O Hf Hf Hf Hf O O O O O Hf O O Hf Hf O O Hf Hf O O Hf Hf O Hf Hf O O La Li O O Li La La La O O O O O La La O O O", "tags": "000111011101001011000011101100111010001100010100101011000010011110001111122112112121112111222211122221122222211211121122211122222212112112111221111111111111111111", "positions_angstrom": [[0.65, 7.372, 8.609], [7.923, 1.244, 8.837], [8.606, 9.774, 5.824], [4.448, 4.442, 10.372], [2.916, 9.302, 10.033], [8.114, 6.367, 9.893], [7.054, 9.508, 6.267], [9.425, 7.343, 15.183], [8.213, 2.822, 9.211], [8.756, 6.673, 13.89], [3.577, 5.791, 7.199], [3.554, 8.25, 11.04], [9.646, 9.429, 8.132], [1.666, 3.479, 5.272], [8.839, 7.808, 10.102], [0.365, 2.667, 7.37], [10.375, 3.693, 12.253], [3.233, 6.665, 10.957], [6.63, 6.561, 7.002], [2.725, 1.775, 6.894], [2.504, 6.864, 6.6], [7.392, 6.573, 8.447], [2.51, 5.036, 15.562], [7.539, 2.536, 16.626], [6.0, 4.447, 10.998], [6.426, 0.661, 8.575], [5.665, 0.418, 9.963], [10.379, 4.161, 10.726], [10.016, 9.482, 6.564], [9.395, 3.806, 5.5], [9.693, 2.913, 9.881], [9.352, 5.342, 10.175], [5.179, 8.539, 11.143], [0.58, 0.2, 6.381], [6.975, 3.388, 10.185], [1.262, 1.297, 7.384], [8.175, 3.65, 7.813], [7.003, 2.709, 5.573], [6.826, 5.924, 10.832], [1.716, 0.78, 11.532], [0.353, 3.848, 6.224], [1.536, 0.612, 8.812], [5.041, 6.431, 7.291], [1.978, 6.597, 15.373], [3.737, 4.37, 6.454], [8.095, 9.49, 13.24], [5.783, 1.675, 5.883], [3.136, 2.977, 5.888], [5.733, 4.427, 12.571], [4.432, 2.27, 5.156], [8.662, 8.581, 17.72], [7.929, 3.869, 6.226], [3.004, 5.199, 10.184], [1.636, 10.368, 10.247], [6.676, 9.743, 7.84], [6.801, 7.912, 6.097], [5.627, 1.62, 7.517], [6.175, 0.134, 5.441], [10.037, 6.466, 12.93], [0.434, 5.36, 6.84], [0.163, 8.031, 6.147], [10.118, 8.444, 9.326], [0.413, 9.289, 10.435], [9.807, 1.636, 14.867], [2.243, 4.838, 17.219], [0.928, 6.899, 7.053], [2.892, 5.455, 8.631], [7.207, 5.324, 6.116], [5.71, 10.123, 11.352], [3.844, 9.883, 13.378], [1.527, 4.569, 10.537], [7.586, 10.022, 14.729], [0.861, 1.665, 18.487], [2.025, -0.631, 21.667], [10.769, 7.474, 23.678], [6.732, 0.17, 17.103], [7.407, 7.211, 18.476], [3.772, 0.785, 22.151], [10.46, 8.424, 19.656], [2.349, 2.783, 19.32], [7.273, -0.584, 23.622], [2.728, 0.088, 14.288], [10.77, 6.034, 22.154], [7.374, 3.32, 19.487], [7.391, 8.531, 19.977], [9.048, 4.542, 19.5], [5.52, 7.148, 21.864], [1.967, -0.316, 18.404], [1.924, 8.786, 19.778], [3.928, 8.543, 19.892], [5.521, 8.622, 23.252], [9.032, 4.62, 21.668], [3.771, -0.584, 23.624], [9.018, 7.146, 21.866], [5.999, 9.132, 15.94], [4.028, 9.267, 16.456], [10.652, 0.643, 20.101], [7.267, 7.474, 23.68], [5.521, 1.9, 21.86], [7.272, 4.665, 23.623], [5.521, 3.371, 23.251], [6.556, 1.759, 18.393], [5.058, 9.101, 14.087], [10.774, 4.665, 23.628], [3.771, 4.667, 23.625], [3.772, 7.476, 23.678], [9.032, -0.632, 21.668], [2.023, 4.619, 21.668], [10.773, -0.586, 23.625], [1.934, 4.706, 19.27], [10.748, 5.616, 20.026], [9.022, 1.897, 21.865], [3.795, 5.422, 19.841], [10.412, 3.427, 18.631], [4.171, 5.147, 15.44], [2.021, 7.147, 21.867], [5.188, 3.242, 18.08], [2.344, -0.208, 16.382], [3.77, 6.036, 22.153], [7.269, 6.036, 22.154], [2.022, 8.621, 23.253], [5.828, 8.354, 17.929], [7.322, 0.584, 19.941], [7.713, 5.484, 14.179], [5.526, -0.627, 21.667], [10.773, 2.224, 23.675], [9.022, 8.62, 23.253], [7.27, 2.226, 23.677], [2.024, 1.897, 21.864], [2.024, 3.37, 23.252], [9.061, 9.813, 19.441], [3.774, 2.225, 23.677], [5.928, 5.757, 17.942], [5.649, 4.572, 19.524], [7.27, 0.787, 22.152], [8.727, 5.704, 17.87], [7.287, 5.832, 20.075], [9.025, 3.371, 23.252], [5.584, 9.544, 19.594], [9.541, 0.68, 17.808], [8.56, 0.889, 16.079], [10.773, 0.784, 22.151], [5.522, 4.621, 21.666], [4.838, 0.798, 19.039], [3.921, 6.961, 17.364], [3.659, 2.142, 18.182], [6.139, 7.179, 15.625], [2.016, 7.144, 18.605], [0.493, 4.957, 13.435], [5.617, 6.599, 13.367], [10.563, 7.228, 17.207], [6.519, 4.537, 16.009], [1.959, 1.676, 16.759], [7.152, 10.122, 12.057], [0.844, 9.17, 15.937], [1.785, 4.055, 14.52], [3.052, 8.625, 12.579], [0.972, 1.988, 13.441], [0.799, 8.287, 13.768], [7.746, 7.855, 13.195], [9.649, 9.742, 13.098], [4.563, 0.329, 12.275]]}, "run_times": ["melt and quench of 2 cells with the learned potential PET-MAD, 64 runs (162 atoms): 2,010 to 5,324 s each on 4 vCPUs (AMD EPYC, Intel Xeon).", "r²SCAN relaxation, 127 runs (162 atoms): 122 to 1,111 s each on 16 vCPUs (AMD EPYC, Intel Xeon).", "HSE06 single point, 4 runs (162 atoms): 418 to 564 s each on 16 vCPUs (AMD EPYC)."]}